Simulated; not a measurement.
{"formula": "Sc3Au2Zn4", "space_group": "C2/m", "property": "electric field gradients and quadrupole couplings", "method": {"name": "r²SCAN", "program": "dft", "known_error": "These runs use's own PAW data, which differ from the ground state's."}, "notes": ["The gradients are for atoms at rest. Vzz is the tensor's principal value of largest size. A coupling is the size of eQVzz/h, for the isotope's tabulated quadrupole moment Q (Stone, IAEA, INDC(NDS)-0833, 2021). A site's number counts its element's sites in the structure's order.", "Spin–orbit coupling is left out, which can move the gradients at and beside Au. In our tests it moved some heavy elements' by next to nothing, and Bi's in Bi₂Se₃ by over half."], "caution": "Some of these results are doubtful; see the notes after them.", "values": {"sites": {"Sc1": {"Vzz_1e21_V_per_m2": 1.75, "asymmetry": 0.38, "isotope": "45Sc", "quadrupole_coupling_size_MHz": 9.32, "highest_NQR_line_MHz": 1.97}, "Sc2": {"Vzz_1e21_V_per_m2": -1.32, "asymmetry": 0.5, "isotope": "45Sc", "quadrupole_coupling_size_MHz": 7.04, "highest_NQR_line_MHz": 1.47}, "Au": {"Vzz_1e21_V_per_m2": 35.1, "asymmetry": 0.09, "Vzz_axis": "at 88° to its shortest bond (to Zn)", "isotope": "197Au", "quadrupole_coupling_size_MHz": 464, "highest_NQR_line_MHz": 232}, "Zn1": {"Vzz_1e21_V_per_m2": 10.7, "asymmetry": 0.04, "isotope": "67Zn", "quadrupole_coupling_size_MHz": 31.4, "highest_NQR_line_MHz": 9.42}, "Zn2": {"Vzz_1e21_V_per_m2": 9.07, "asymmetry": 0.19, "isotope": "67Zn", "quadrupole_coupling_size_MHz": 26.8, "highest_NQR_line_MHz": 7.97}}}, "structure": {"cell": {"a": 9.893, "b": 4.408, "c": 8.239, "beta": 118.38}, "sites": [["Sc", "2a", 0, 0, 0], ["Sc", "4i", 0.3303, 0, 0.3376], ["Au", "4i", 0.3929, 0, 0.7276], ["Zn", "4i", 0.0544, 0, 0.3932], ["Zn", "4i", 0.2835, 0, 0.9568]], "relaxed_in": "r²SCAN", "starting_structure": "a calculated one from the Alexandria database"}, "ground_state": {"method": "r²SCAN", "program": "dft", "energy_above_hull_meV_per_atom": 2, "magnetic_order": "none"}, "notes_on_the_results": {"notes": ["By Löwdin's projections in the DFT code, Au's d orbitals hold 9.63 electrons, and dxy + dx²−y² − (dxz + dyz)/2 − dz² is −0.03, with z along the axis of Vzz. These counts move charge from anions to cations, so they compare only between sites with like neighbours, and to about 0.03 electron. A positive imbalance makes Vzz more positive, but uneven p orbitals, which aren't counted, often outweigh it.", "The gradient at Au is less sure than the known error says. Those of linear gold(I) were 11 to 38% too small, and those of square-planar gold(III) up to 1.9 mm/s off, most of all where the measured one is near zero.", "At Sc1, Sc2, Zn1 and Zn2, a coarser mesh of k-points may change the gradient by up to a quarter, or by 0.04 × 10²¹ V/m² where it is small."]}, "run_times": {"this_property": ["r²SCAN single point with electric field gradients (9 atoms, 3,000 k-points): 2.5 min on 16 vCPUs (Intel Xeon).", "r²SCAN single point with electric field gradients on a coarser k-mesh as a check (9 atoms, 1,344 k-points): 40 s on 4 vCPUs (Intel Xeon).", "r²SCAN single point (9 atoms, 576 k-points): 17 s on 16 vCPUs (AMD EPYC).", "Together these used 48 vCPU-minutes."]}}